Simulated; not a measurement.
{"formula": "Y2Au3Ga6", "space_group": "P-62m", "property": "orbital make-up of the electronic states", "method": {"name": "r²SCAN, with Löwdin's projections of the states", "program": "our DFT code", "known_error": "In our tests on 61 crystals, our DFT code and VASP agreed within 0.05 eV on a centre and 1 point on a share nine times in ten, but another choice of orbitals often changes a share by 10 to 60% of itself, and typically moves a centre by 0.1 eV, or by 0.3 for an early metal's d and 0.7 for a metal's p."}, "notes": ["Our DFT code projects the states on free atoms' orbitals, made orthogonal by Löwdin's method, and our own script averages over energy, so counts and shares are approximate.", "A shell's centre is the mean energy of the middle 80% of its filled states, over all its element's atoms, and its marks are the means around their 10% and 90% points. Its count includes its share of the bonds, so a formally empty shell has one too.", "Energies are from the Fermi level, and states are counted down to −12 eV, or −17 for Y 4d, Ga 4s and Ga 4p. A shell may have gaps between its marks, so its centre is a mean and needn't be a level. Weight in a distant band can pull a mark far out, and the centre too.", "Densities of states are of both spins, and are converged to about 5%, except beside narrow peaks and in dips. Those at the Fermi level are averaged over about 0.1 eV, so beside a steep edge they take in its tail.", "The rest of the states lies in shells that aren't named, such as most elements' outer s, or in no orbital, as between the atoms. Most metals' empty p shells aren't projected on, so their neighbours' counts and shares take in part of that weight.", "The d shell of Y is wide enough to take in part of the neighbours' states, so its weight in the filled states and at the Fermi level can be too high.", "These states are calculated without spin–orbit coupling, which would split Au 5d."], "values": {"filled_shells": {"Y 4d": {"electrons_per_atom": 2.0, "centre_eV": -2.56, "lower_mark_eV": -7.0, "upper_mark_eV": -0.3}, "Au 5d": {"electrons_per_atom": 9.5, "centre_eV": -5.59, "lower_mark_eV": -6.7, "upper_mark_eV": -4.1}, "Ga 4s": {"electrons_per_atom": 1.1, "centre_eV": -6.66, "lower_mark_eV": -10.1, "upper_mark_eV": -2.0}, "Ga 4p": {"electrons_per_atom": 2.3, "centre_eV": -3.55, "lower_mark_eV": -8.2, "upper_mark_eV": -0.6}}, "states_at_the_fermi_level_per_eV_per_atom": 0.36, "mean_states_per_eV_per_atom_in_ranges_from_the_fermi_level": {"−1.5 to 0 eV": 0.44, "−0.3 to 0 eV": 0.41, "0 to 0.3 eV": 0.34, "0 to 1.5 eV": 0.26}, "shares_at_the_fermi_level_percent": {"Ga 4p": 44, "Y 4d": 38, "Ga 4s": 6, "Au 5d": 5, "the rest": 7}, "states_at_the_fermi_level_per_eV_per_atom_of_its_element": {"Y 4d": 0.75, "Au 5d": 0.069, "Ga 4s": 0.038, "Ga 4p": 0.29}}, "structure": {"cell": {"a": 7.691, "c": 4.215}, "sites": [["Y", "2c", "1/3", "2/3", 0], ["Au", "3g", 0.3724, 0, 0.5], ["Ga", "3f", 0.1909, 0, 0], ["Ga", "3g", 0.6961, 0, 0.5]], "relaxed_in": "r²SCAN", "starting_structure": "a calculated one from the Alexandria database"}, "ground_state": {"method": "r²SCAN", "program": "our DFT code", "energy_above_hull_meV_per_atom": 20, "magnetic_order": "none"}, "notes_on_the_results": {"notes": ["Within 1.5 eV of the Fermi level the density of states, per eV and atom and averaged over about 0.1 eV, is highest (0.50) at −1.40 eV. Within 1.5 eV of the Fermi level it is lowest (0.16) at +1.30 eV."]}, "run_times": {"this_property": ["Our DFT code, r²SCAN single point with density of states (11 atoms, 324 k-points, 1,600-point k-mesh for the density of states): 37 s on 16 vCPUs (AMD EPYC)."]}}